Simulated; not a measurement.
{"formula": "CdSe", "space_group": "F-43m", "property": "surface energy and band edges", "of": {"face": "(1 1 0)", "termination": "CdSe, with CdSe at 2.16 Å beneath it as cut"}, "method": {"name": "r²SCAN+rVV10 on a slab, with HSE06 for the band edges that are marked so", "program": "dft", "known_error": "In our tests on ten faces, ionisation energies were on average 0.4 eV off in HSE06 and 0.8 in r²SCAN, and up to 1.1 and 1.7 too low (MgO), and seven faces' affinities 0.3 and 0.4 eV off on average, and up to 0.9 and 1.2; the surface energy is untested."}, "notes": ["The cut breaks 7.6 Cd–Se (2.64 Å) bonds per nm², for the two new faces together.", "The slab is bare and stoichiometric. A learned potential (PET-OMat) chose its cut and starting positions, from which r²SCAN+rVV10 relaxed it, with its middle held. A reconstruction may have been missed."], "caution": "The crystal's structure or ground state is in some doubt; see the notes after the results.", "values": {"surface_energy_J_per_m2": 0.47, "ionisation_energy_eV": 5.97, "electron_affinity_eV": 4.95, "ionisation_energy_hse06_eV": 6.26, "electron_affinity_hse06_eV": 4.74, "gap_at_face_eV": 1.02, "tensile_surface_stress_averaged_over_directions_N_per_m": 0.3, "outer_atoms_move_out_from_slab_middle_A": {"Cd": -0.53, "Se": 0.2}}, "measured": ["Measured on CdSe (P63mc): electron affinity 4.95 eV (approximate value).", "Measured on CdSe (hexagonal, P63mc): electron affinity 4.95 eV.", "Measured on CdSe (wurtzite, P63mc): ionisation energy 6.62 eV ((110) face, photothreshold).", "Measured on CdSe (phase not stated): ionisation energy 6.62 eV (single crystal, (110) face, 1x1 surface)."], "structure": {"cell": {"a": 6.102}, "sites": [["Cd", "4a", 0, 0, 0], ["Se", "4c", 0.25, 0.25, 0.25]], "relaxed_in": "r²SCAN+rVV10", "starting_structure": "a calculated one from the Materials Project", "slab": {"atoms": 20, "thickness_A": 21.6, "surface_cell": {"a": 4.31, "b": 6.1, "gamma": 90.0}}}, "ground_state": {"method": "r²SCAN+rVV10", "program": "dft", "energy_above_hull_meV_per_atom": 0, "magnetic_order": "none"}, "notes_on_the_results": {"notes": ["The remaining notes are on the crystal's structure and ground state.", "At its size, the gap in r²SCAN+rVV10 is typically 20 to 40% too narrow, by our tests, and can be under half the real one."]}, "run_times": {"this_property": ["The learned potential PET-OMat, screening and relaxations of candidate slabs, 4 runs (at most 128 atoms): from 20 s (1 face) to 1.7 min (7 faces) on 16 vCPUs (AMD EPYC), summing to 4.2 min.", "r²SCAN+rVV10 relaxation in a fixed cell, 4 runs (cell with vacuum): from 38 s (14 atoms, 12 k-points, 4 steps) to 2.0 min (20 atoms, 12 k-points, 5 steps) on 16 vCPUs, summing to 4.8 min.", "r²SCAN+rVV10 single point, 10 runs: from 5 s (2 atoms, 240 k-points) to 2.7 min (20 atoms, 20 k-points, cell with vacuum) on 4 vCPUs, summing to 7.2 min.", "r²SCAN+rVV10 single point, 9 runs: from 26 s (2 atoms, 3,666 k-points) to 8.2 min (30 atoms, 78 k-points, cell with vacuum) on 16 vCPUs, summing to 22 min.", "r²SCAN+rVV10 single point (72 atoms, 42 k-points, cell with vacuum): 8.1 min on 32 vCPUs (AMD EPYC).", "r²SCAN+rVV10 single point with band energies, 2 runs (cell with vacuum): 61 s (28 atoms, 16 k-points, bands at 16 k-points) and 62 s (20 atoms, 20 k-points, bands at 26 k-points) on 16 vCPUs (AMD EPYC).", "r²SCAN+rVV10 single point with band energies, 2 runs (2 atoms, bands at 1 k-point): 2 s (7×7×7 k-mesh) and 2 s (5×5×5 k-mesh) on 4 vCPUs.", "HSE06 single point with band energies (2 atoms, 7×7×7 k-mesh, bands at 1 k-point): 20 s on 16 vCPUs (Intel Xeon).", "HSE06 single point, 2 runs (cell with vacuum): 2.0 min (14 atoms, 6 k-points) and 2.4 min (20 atoms, 4 k-points) on 16 vCPUs (AMD EPYC).", "Together these used 15 vCPU-hours.", "These runs were for 5 cuts of its faces together."]}}